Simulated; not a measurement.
{"formula": "MgMnF5", "space_group": "P-1", "property": "magnetic ground state among collinear orders", "method": {"name": "r²SCAN+U (U = 1.7 eV on Mn)", "program": "dft", "known_error": "On oxides and halides with a U in our tests, it told rightly whether a magnet has a net moment or is an antiferromagnet in 158 of 184, missed measured ordered moments by 0.3 μB on average, and gave an order to 10 of 11 that really have none. Its competing phases and elements may have used one too. Put on one zero, their energies agreed within 0.13 meV per atom in nine of ten, but about one magnetic run in fifty ended in another state."}, "notes": ["The moments are spins alone, and a site's is that within a sphere whose radius is about 0.4 of its atom's shortest bond.", "A label such as Mn1 counts that element's sites, in the structure's order.", "In our tests on five chlorides and bromides, the gap in r²SCAN with a U was up to 1.5 eV too narrow. We have tested no fluoride, whose gap may be several eV too narrow."], "caution": "Some of these results are doubtful; see the notes after them.", "structure": {"cell": {"a": 5.082, "b": 5.361, "c": 7.261, "alpha": 106.23, "beta": 97.05, "gamma": 109.43}, "sites": [["Mg", "2i", 0.4671, 0.2563, 0.7787], ["Mn", "1a", 0, 0, 0], ["Mn", "1g", 0, 0.5, 0.5], ["F", "2i", 0.1342, 0.8994, 0.7337], ["F", "2i", 0.1958, 0.3894, 0.6682], ["F", "2i", 0.2588, 0.8797, 0.11], ["F", "2i", 0.3012, 0.3429, 0.0405], ["F", "2i", 0.3343, 0.6798, 0.4276]], "relaxed_in": "r²SCAN+U (U = 1.7 eV on Mn)", "starting_structure": "a calculated one from the Materials Project"}, "values": {"magnetic_order": "ferrimagnetic", "kind_of_order_is_decided_in_this_method": true, "net_moment_μB_per_formula_unit": 0.0, "site_moments_μB": {"Mn1": 3.27, "Mn2": -3.26}, "list_of_orders": [{"order": "spins opposed in all of the Mn1–Mn2 pairs at 3.86 Å, none at 5.08 Å, all of the Mn1–Mn1 pairs at 5.08 Å and none at 6.05 Å", "energy_meV_per_magnetic_atom": -10.5}, {"order": "spins opposed in all of the Mn1–Mn2 pairs at 3.86 Å, half at 5.08 Å, half of the Mn1–Mn1 pairs at 5.08 Å and none at 6.05 Å", "energy_meV_per_magnetic_atom": -10.5}, {"order": "the ground state's order (spins opposed in all of the Mn1–Mn2 pairs at 3.86 Å, all at 5.08 Å, none of the Mn1–Mn1 pairs at 5.08 Å and none at 6.05 Å)", "energy_meV_per_magnetic_atom": -10.4}, {"order": "parallel spins", "energy_meV_per_magnetic_atom": 0}]}, "ground_state": {"method": "r²SCAN+U", "program": "dft", "energy_above_hull_meV_per_atom": 34}, "notes_on_the_results": {"notes": ["By their coarse meshes of k-points, the list's energies can be several meV off.", "Learned potentials relaxed some other structures of this formula and put them higher, and DFT didn't calculate them, so one may still be lower.", "Its opposed Mn moments are equal, as in an antiferromagnet, and it counts as ferrimagnetic only because no symmetry relates their sites. Spins are opposed in all of the Mn1–Mn2 pairs at 3.86 Å and in all at 5.08 Å.", "No state is clearly lower than this one, of those found from 14 collinear starts. The list's distances and energies, per Mn, are from rougher runs with fewer k-points, on the structure relaxed from parallel spins. With the two compared states relaxed and with the full k-points, this state lies 10.8 meV per Mn below parallel spins. The list leaves out further states, from −10.2 up.", "The electrons with a U may settle in several states, and this is the lowest that a search found in this cell."]}}